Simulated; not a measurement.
{"formula": "Sc2AlSi", "space_group": "Amm2", "property": "plasma frequency and Fermi velocity", "method": {"name": "r²SCAN", "program": "The DFT code and BoltzTraP2 26.3.1", "known_error": "In our tests on 28 metals, its plasma frequencies missed the measured ones by 13% in the median and were mostly too high, most of all in the magnets Fe and FeSn, at 1.7 and 2.6 times the measured."}, "notes": ["BoltzTraP2 interpolated the bands from 424 irreducible k-points. The sums over the Fermi surface are at 300 K, without spin–orbit coupling. The plasma frequency is Drude's, unscreened. All electrons are taken to have one mean free path λ, which isn't calculated. Correlations that make electrons heavier are left out."], "structure": {"cell": {"a": 3.813, "b": 4.044, "c": 10.168}, "sites": [["Sc", "2a", 0, 0, 0], ["Sc", "2b", 0.5, 0, 0.2789], ["Al", "2a", 0, 0, 0.7159], ["Si", "2b", 0.5, 0, 0.5583]], "relaxed_in": "r²SCAN", "starting_structure": "a calculated one from the Alexandria database"}, "values": {"plasma_frequency_eV": 3.36, "rms_fermi_velocity_1e5_m_per_s": 3.81, "resistivity_times_mean_free_path_1e-16_ohm_m2": 17.2, "lowest_plasma_frequency_eV": 1.84, "highest_plasma_frequency_eV": 4.62, "resistivity_times_mean_free_path_along_best_axis_1e-16_ohm_m2": 9.13, "resistivity_times_mean_free_path_along_worst_axis_1e-16_ohm_m2": 49.3}, "ground_state": {"method": "r²SCAN", "program": "dft", "energy_above_hull_meV_per_atom": 55, "magnetic_order": "none"}, "notes_on_the_results": {"notes": ["The plasma frequency is 4.62 eV along a, 3.02 along c and 1.84 along b, with a root mean square of 3.36. On their own k-mesh, these sums have 0.58 states per eV and atom at the Fermi level.", "The resistivity times λ is 9.13 × 10⁻¹⁶ Ω m² along a, 22.6 along c and 49.3 along b, with a harmonic mean of 17.2."]}, "run_times": {"this_property": ["r²SCAN single point with band energies, 3 runs (4 atoms, 576 k-points): from 11 s (bands at 161 k-points) to 18 s (bands at 320 k-points) on 4 vCPUs (AMD EPYC), summing to 42 s.", "BoltzTraP2, band interpolation and Boltzmann transport, 2 runs (4 atoms, 3 bands): 3 s (424 irreducible k-points) and 4 s (161 irreducible k-points) on 4 vCPUs (AMD EPYC).", "Together these used 3.3 vCPU-minutes."]}}